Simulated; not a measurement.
{"material": "ZrPt", "space_group": "Cmcm (63)", "method": "Plane-wave PAW DFT in our DFT code, on a perfect, fully ordered crystal, which may really be disordered, or stable only at another pressure or temperature. The main method, r²SCAN, relaxed it at 0 K within its space group, and searched its primitive cell for a lower electronic or magnetic state. Its Fermi surface is in r²SCAN, PBEsol, LAK (the meta-GGA of Lebeda, Aschebrock and Kümmel), HSE06 and r²SCAN with spin–orbit coupling, all from that structure and any moments, with no further search. Spin–orbit coupling is left out unless it's named. The interpolated bands were cut into sheets at a row of energies, for a thermal mean at 295 K, and Chambers's formula was summed over the electrons' semiclassical orbits on them, without magnetic breakdown. Except in any section on phonons, the scattering isn't calculated. Every state is assumed to have either the same mean free path λ or the same relaxation time, whose size then cancels from the weak-field Hall coefficient.", "definitions": "The Hall tensor R is that of E = (R B) × J, and is negative for electrons. Its mean is a third of its trace. The Hall density is 1/|eR|, from that mean, and counts the carriers only for a single round pocket. ρλ is the resistivity times an equal path, and its mean is that of the mean conductivity. The Hall mobility is the size of the mean R over the mean resistivity, so in an anisotropic metal it mixes directions. It's left out where the anisotropy is extreme, or puts it above the mobility for every choice of axes. The ballistic conductance is per area of the named plane. x lies along a, y in the plane of a and b, and z at right angles to both.", "tests": "Our tests, as shares of a Hall tensor's largest component (or of 0.5e-10 m³/C, if that is more), for assumed scattering: in the main method, finer meshes and sheets moved about 4,000 metals' tensors at 0 K by a median 0.3%, about one in 100 by over 10%, and the worst by 56%. Our own sum over the triangles stands in for the orbits where the usual sheets failed, where ρλ differs over tenfold between directions, or where the tensors at 0 and 295 K lie very far apart. In PBEsol, VASP with BoltzTraP2 repeated 131 cells of up to 8 atoms within a median 2.5% for equal paths and 5% for equal times, though a tenth were over about 20% off, and the worst 73%. The finer settings moved the mean transverse magnetoresistance at 100 T nm by a median 0.3% of itself and up to 20%, where it's over 0.001%. HSE06's k-mesh is twice as coarse as the others', and neither it nor the phonons' meshes were tested.", "lab_check": "Our Hall coefficients missed their lab check, which was fixed beforehand for equal paths. In 15 nonmagnetic compounds at room temperature, two of them silicides and none an aluminide, the main method's differed from the measured ones by a median 59%, with one sign wrong, and 5 of 14 elements' signs were wrong too. For equal times the compounds' differed by 57%, with no sign wrong. With the phonons' own scattering they differed by 39%, with no sign wrong, in the 14 that gave a value. Most of the measurements are of films or were read off figures, and three doubtful ones were left out. Other studies of three of our worst misses, which we looked for only afterwards, differ from those used by up to tenfold and lie nearer to ours, so these figures may overstate our errors up to twofold.", "series": ["The Pt–Zr system: Hall coefficients", "Crystals in Cmcm with 2 Pt and 2 X in the primitive cell: Hall coefficients", "Crystals in Cmcm with 2 Zr and 2 X in the primitive cell: Hall coefficients"], "doubts": ["Some of these results are doubtful; see the notes after them."], "with_the_phonons'_scattering": {"method": "The linearised Boltzmann equation was solved at 295 K, at each functional's own 0 K lattice and without spin–orbit coupling, with harmonic phonons and their couplings from density-functional perturbation theory. It leaves out thermal expansion, anharmonicity, defects and all other scattering. The mean free path is ρλ over the resistivity, averaged over three axes.", "no_result": {"r²SCAN": "Its harmonic phonons have imaginary modes, of up to 2.9i meV, beside which the scattering has no converged value.", "PBEsol": "Its harmonic phonons have imaginary modes, of up to 4i meV, beside which the scattering has no converged value.", "RPBE": "Its harmonic phonons have imaginary modes, of up to 2.7i meV, beside which the scattering has no converged value."}}, "Hall_coefficient_at_295_K_for_assumed_scattering_1e-10_m3_C": {"r²SCAN": {"equal_mean_free_paths": {"field along a": -2.46, "field along b": -4.1, "field along c": -1.2, "mean": -2.59}, "equal_relaxation_times": {"field along a": -3.23, "field along b": -3.2, "field along c": -2.29, "mean": -2.9}}, "PBEsol": {"equal_mean_free_paths": {"field along a": -2.65, "field along b": -4.12, "field along c": -1.16, "mean": -2.64}, "equal_relaxation_times": {"field along a": -3.81, "field along b": -3.42, "field along c": -1.86, "mean": -3.03}}, "LAK": {"equal_mean_free_paths": {"field along a": -3.32, "field along b": -3.8, "field along c": -1.37, "mean": -2.83}, "equal_relaxation_times": {"field along a": -4.35, "field along b": -3.17, "field along c": -2.58, "mean": -3.37}}, "HSE06": {"equal_mean_free_paths": {"field along a": -6.23, "field along b": -3.19, "field along c": -1.76, "mean": -3.73}, "equal_relaxation_times": {"field along a": -8.8, "field along b": -3.0, "field along c": -3.44, "mean": -5.08}}, "r²SCAN with spin–orbit coupling": {"equal_mean_free_paths": {"field along a": -3.54, "field along b": -2.15, "field along c": -0.797, "mean": -2.16}, "equal_relaxation_times": {"field along a": -4.18, "field along b": -0.238, "field along c": -2.58, "mean": -2.33}}}, "its_mean_for_equal_paths": {"sign": "All 5 methods with a value have it negative, though they share that assumption.", "range_across_methods_1e-10_m3_C": 1.57, "as_percent_of_their_mean_size": 56.0}, "from_that_mean": {"r²SCAN": {"sign": "as of electrons", "Hall_density_1e22_per_cm3": 2.41, "Hall_density_per_atom": 0.462, "Hall_mobility_for_each_nm_of_path_cm2_V_s": 1.44}, "PBEsol": {"sign": "as of electrons", "Hall_density_1e22_per_cm3": 2.36, "Hall_density_per_atom": 0.452, "Hall_mobility_for_each_nm_of_path_cm2_V_s": 1.5}, "LAK": {"sign": "as of electrons", "Hall_density_1e22_per_cm3": 2.2, "Hall_density_per_atom": 0.422, "Hall_mobility_for_each_nm_of_path_cm2_V_s": 1.55}, "HSE06": {"sign": "as of electrons", "Hall_density_1e22_per_cm3": 1.67, "Hall_density_per_atom": 0.321, "Hall_mobility_for_each_nm_of_path_cm2_V_s": 2.0}, "r²SCAN with spin–orbit coupling": {"sign": "as of electrons", "Hall_density_1e22_per_cm3": 2.89, "Hall_density_per_atom": 0.553, "Hall_mobility_for_each_nm_of_path_cm2_V_s": 1.1}}, "by_band_in_r²SCAN_for_equal_paths": {"about": "The bands near the Fermi level, upwards in energy, but for those with next to no part. Two that a screw axis sticks together on a face of the zone count as one.", "bands": [{"percent_of_the_conductivity": 41.0, "part_of_the_mean_Hall_coefficient_1e-10_m3_C": 1.86}, {"percent_of_the_conductivity": 59.0, "part_of_the_mean_Hall_coefficient_1e-10_m3_C": -4.45}]}, "magnetoresistance": {"about": "The rise of the resistivity in a field, in % and to no finer than 0.001, for equal paths. It depends only on the field times the path. A mean is over fields and currents along x, y and z. These values have no lab check.", "transverse_mean": {"r²SCAN": {"100 T nm": 1.8, "1000 T nm": 38.0}, "PBEsol": {"100 T nm": 1.8, "1000 T nm": 38.0}, "LAK": {"100 T nm": 1.7, "1000 T nm": 37.0}, "HSE06": {"100 T nm": 1.6, "1000 T nm": 34.0}, "r²SCAN with spin–orbit coupling": {"100 T nm": 1.2, "1000 T nm": 34.0}}, "longitudinal_mean": {"r²SCAN": {"100 T nm": 0.75, "1000 T nm": 14.0}, "PBEsol": {"100 T nm": 0.78, "1000 T nm": 14.0}, "LAK": {"100 T nm": 0.72, "1000 T nm": 13.0}, "HSE06": {"100 T nm": 0.75, "1000 T nm": 13.0}, "r²SCAN with spin–orbit coupling": {"100 T nm": 0.49, "1000 T nm": 11.0}}, "in_r²SCAN_at_100_T_nm": {"field along x": {"current along x": 0.52, "current along y": 1.8, "current along z": 2.0}, "field along y": {"current along x": 1.6, "current along y": 1.0, "current along z": 2.2}, "field along z": {"current along x": 1.1, "current along y": 2.0, "current along z": 0.72}}}, "Fermi_surface": {"r²SCAN": {"rho_lambda_1e-16_ohm_m2": {"along a": 12.8, "along b": 22.8, "along c": 22.1, "mean": 17.9}, "mean_speed_1e5_m_s": 5.75, "ballistic_conductance_1e15_S_m2": {"(001)": 0.354, "(100)": 0.503, "(010)": 0.368, "(110)": 0.494, "(101)": 0.48, "(011)": 0.349, "(111)": 0.47}}, "PBEsol": {"rho_lambda_1e-16_ohm_m2": {"along a": 13.1, "along b": 20.6, "along c": 21.9, "mean": 17.6}, "mean_speed_1e5_m_s": 5.33, "ballistic_conductance_1e15_S_m2": {"(001)": 0.358, "(100)": 0.497, "(010)": 0.393, "(110)": 0.491, "(101)": 0.481, "(011)": 0.357, "(111)": 0.471}}, "LAK": {"rho_lambda_1e-16_ohm_m2": {"along a": 12.9, "along b": 23.3, "along c": 22.6, "mean": 18.2}, "mean_speed_1e5_m_s": 5.81, "ballistic_conductance_1e15_S_m2": {"(001)": 0.344, "(100)": 0.495, "(010)": 0.359, "(110)": 0.487, "(101)": 0.472, "(011)": 0.341, "(111)": 0.463}}, "HSE06": {"rho_lambda_1e-16_ohm_m2": {"along a": 13.0, "along b": 23.5, "along c": 23.9, "mean": 18.6}, "mean_speed_1e5_m_s": 6.44, "ballistic_conductance_1e15_S_m2": {"(001)": 0.328, "(100)": 0.491, "(010)": 0.353, "(110)": 0.482, "(101)": 0.462, "(011)": 0.329, "(111)": 0.453}}, "r²SCAN with spin–orbit coupling": {"rho_lambda_1e-16_ohm_m2": {"along a": 13.4, "along b": 27.5, "along c": 23.6, "mean": 19.6}, "mean_speed_1e5_m_s": 5.33, "ballistic_conductance_1e15_S_m2": {"(001)": 0.329, "(100)": 0.474, "(010)": 0.321, "(110)": 0.463, "(101)": 0.45, "(011)": 0.321, "(111)": 0.44}}}, "at_0_K": {"Hall_coefficient_1e-10_m3_C": {"r²SCAN": {"equal_mean_free_paths": {"field along a": -2.3, "field along b": -4.81, "field along c": -0.885, "mean": -2.66}, "equal_relaxation_times": {"field along a": -3.12, "field along b": -3.83, "field along c": -2.25, "mean": -3.07}}}, "largest_change_of_a_component_with_finer_meshes_and_sheets_in_r²SCAN": {"equal_mean_free_paths": {"1e-10_m3_C": 0.006, "percent_of_the_largest_component": 0.1}, "equal_relaxation_times": {"1e-10_m3_C": 0.008, "percent_of_the_largest_component": 0.2}}}, "copper_calculated_likewise": {"Hall_coefficient_at_295_K_1e-10_m3_C": {"with_the_phonons'_scattering": {"r²SCAN": -0.399, "PBEsol": -0.389, "RPBE": -0.477}, "equal_mean_free_paths": {"r²SCAN": -0.357, "PBEsol": -0.358, "LAK": -0.35, "HSE06": -0.375}, "equal_relaxation_times": {"r²SCAN": -0.452, "PBEsol": -0.453, "LAK": -0.444, "HSE06": -0.472}}, "transverse_magnetoresistance_at_100_T_nm_percent": {"r²SCAN": 0.027, "PBEsol": 0.027, "LAK": 0.027, "HSE06": 0.028}}, "structure_in_r²SCAN": {"conventional_cell": {"lengths_A": [3.4416, 10.3978, 4.28], "angles_deg": [90.0, 90.0, 90.0]}, "primitive_vectors_A": [[1.7208, -5.1989, 0.0], [1.7208, 5.1989, 0.0], [0.0, 0.0, 4.28]], "fractional_sites": [["Zr", 0.8589, 0.1411, 0.25], ["Zr", 0.1411, 0.8589, 0.75], ["Pt", 0.5923, 0.4077, 0.25], ["Pt", 0.4077, 0.5923, 0.75]]}, "notes_on_the_results": {"doubts": ["In HSE06 the program warned of a possible lower state, with a gap or unpaired spins, though true metals can get that warning too. None was searched for.", "Its lattice has imaginary harmonic phonons at 295 K in r²SCAN, PBEsol and RPBE, of up to 4i meV. Whether the real crystal keeps this structure wasn't calculated."]}, "run_times": ["r²SCAN relaxation of the crystal, with a search for lower electronic states, in our DFT code (4 atoms): 139 s on 32 vCPUs (AMD EPYC).", "r²SCAN Fermi sheets at 295 K, with their orbits in a magnetic field, in our DFT code (4 atoms): 173 s on 16 vCPUs (AMD EPYC).", "r²SCAN Fermi sheets at 0 K, with their orbits in a magnetic field, in our DFT code, 2 runs (4 atoms): 30 to 166 s each on 16 vCPUs (AMD EPYC, Intel Xeon).", "PBEsol Fermi sheets at 295 K, with their orbits in a magnetic field, in our DFT code (4 atoms): 114 s on 16 vCPUs (AMD EPYC).", "LAK Fermi sheets at 295 K, with their orbits in a magnetic field, in our DFT code (4 atoms): 146 s on 16 vCPUs (Intel Xeon).", "HSE06 Fermi sheets at 295 K, with their orbits in a magnetic field, in our DFT code (4 atoms): 120 s on 16 vCPUs (AMD EPYC).", "r²SCAN with spin–orbit coupling Fermi sheets at 295 K, with their orbits in a magnetic field, in our DFT code (4 atoms): 184 s on 16 vCPUs (Intel Xeon).", "r²SCAN phonons and their Hall coefficient, in our DFT code (4 atoms): 1,776 s on 32 vCPUs (Intel Xeon).", "PBEsol relaxation of the crystal, with a search for lower electronic states, in our DFT code (4 atoms): 70 s on 32 vCPUs (Intel Xeon).", "PBEsol phonons and their Hall coefficient, in our DFT code (4 atoms): 1,017 s on 32 vCPUs (Intel Xeon).", "RPBE relaxation of the crystal, with a search for lower electronic states, in our DFT code (4 atoms): 125 s on 32 vCPUs (AMD EPYC 9755).", "RPBE phonons and their Hall coefficient, in our DFT code (4 atoms): 990 s on 32 vCPUs (AMD EPYC)."]}